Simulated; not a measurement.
{"formula": "Sr3Ti2O5F4", "space_group": "I4/mmm", "property": "surface energy and band edges", "of": {"face": "(1 0 1)", "terminations": ["F, with TiO at 0.32 Å beneath it as cut", "F, with Sr at 0.25 Å beneath it as cut"]}, "method": {"name": "r²SCAN on a slab, with HSE06 for the band edges that are marked so", "program": "dft", "known_error": "In our tests on ten faces, ionisation energies were on average 0.4 eV off in HSE06 and 0.8 in r²SCAN, and up to 1.1 and 1.7 too low (MgO), and seven faces' affinities 0.3 and 0.4 eV off on average, and up to 0.9 and 1.2; the surface energy is untested."}, "notes": ["The cut breaks 13.1 Sr–F (2.45 to 2.78 Å), 13.1 Sr–O (2.75 to 3.05 Å) and 4.4 Ti–O (1.94 Å) bonds per nm², for the two new faces together.", "The slab's two sides differ, so its energy and stress are their means, and any pair of numbers is in the order of the terminations.", "The slab is bare and stoichiometric. A learned potential (PET-OMat) chose its cut and starting positions, from which r²SCAN relaxed it, with its middle held. A reconstruction may have been missed.", "The remaining notes are on the crystal's structure and ground state.", "The gap in r²SCAN is typically 20 to 30% too narrow, by our tests."], "caution": "Some of these results are doubtful; see the notes after them.", "values": {"mean_surface_energy_J_per_m2": 0.88, "ionisation_energy_eV": [6.68, 5.29], "electron_affinity_eV": [4.65, 3.26], "ionisation_energy_hse06_eV": [7.32, 6.03], "electron_affinity_hse06_eV": [4.23, 2.94], "mean_tensile_surface_stress_averaged_over_directions_N_per_m": 1.3, "outer_atoms_move_out_from_slab_middle_A": [{"F": 0.14}, {"F": 0.87}]}, "structure": {"cell": {"a": 3.889, "c": 23.202}, "sites": [["Sr", "2a", 0, 0, 0], ["Sr", "4e", 0, 0, 0.186], ["Ti", "4e", 0, 0, 0.4174], ["O", "2b", 0, 0, 0.5], ["O", "8g", 0, 0.5, 0.0845], ["F", "4d", 0, 0.5, 0.25], ["F", "4e", 0, 0, 0.3329]], "relaxed_in": "r²SCAN", "starting_structure": "a calculated one from the Open Quantum Materials Database", "slab": {"atoms": 70, "thickness_A": 19.2, "surface_cell": {"a": 3.89, "b": 11.92, "gamma": 99.4}}}, "ground_state": {"method": "r²SCAN", "program": "dft", "energy_above_hull_meV_per_atom": 53, "magnetic_order": "none"}, "notes_on_the_results": {"notes": ["Relaxing moves F atoms by up to 1.5 Å, so the values are of a face that has rearranged, and may no longer end as it was cut.", "The surface stress isn't converged with thickness: a thinner slab gives 1.6 N/m.", "Another cut of this face gives 0.87 J/m²."]}, "run_times": {"this_property": ["The learned potential PET-OMat, first guess at the structure, which DFT may not use (14 atoms): 10 s on 4 vCPUs (AMD EPYC).", "The learned potential PET-OMat, screening and relaxations of candidate slabs, 4 runs (at most 128 atoms): from 49 s (1 face) to 9.5 min (13 faces) on 16 vCPUs (AMD EPYC), summing to 14 min.", "r²SCAN relaxation in a fixed cell, 9 runs (cell with vacuum): from 10 s (28 atoms, 25 k-points, 2 steps) to 2.2 min (140 atoms, 6 k-points, 8 steps) on 16 vCPUs (AMD EPYC), summing to 7.8 min.", "r²SCAN relaxation in a fixed cell (14 atoms, 25 k-points, cell with vacuum, 4 steps): 17 s on 4 vCPUs (AMD EPYC).", "r²SCAN single point, 10 runs (cell with vacuum): from 20 s (84 atoms, 4 k-points) to 92 s (140 atoms, 6 k-points) on 16 vCPUs (AMD EPYC), summing to 6.5 min.", "r²SCAN single point, 12 runs: from 10 s (14 atoms, 16 k-points, cell with vacuum) to 59 s (42 atoms, 8 k-points, cell with vacuum) on 4 vCPUs (AMD EPYC), summing to 4.9 min.", "r²SCAN single point with band energies, 5 runs (cell with vacuum): from 17 s (28 atoms, 36 k-points, bands at 23 k-points) to 1.8 min (140 atoms, 6 k-points, bands at 17 k-points) on 16 vCPUs (AMD EPYC), summing to 5.9 min.", "r²SCAN single point with band energies (14 atoms, 49 k-points, bands at 1 k-point): 8 s on 4 vCPUs (AMD EPYC).", "HSE06 single point with band energies (14 atoms, 49 k-points, bands at 2 k-points): 9 s on 16 vCPUs (AMD EPYC).", "HSE06 single point, 5 runs (cell with vacuum): from 15 s (14 atoms, 16 k-points) to 2.6 min (84 atoms, 4 k-points) on 16 vCPUs (AMD EPYC), summing to 6.8 min.", "Together these used 11 vCPU-hours.", "These runs were for 5 cuts of its faces together."]}}